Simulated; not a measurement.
{"film": "amorphous In–Ga–Zn oxide (In:Ga:Zn = 10:1:1)", "defect": "one added H", "series": "Added H atoms in amorphous In–Ga–Zn oxide (In:Ga:Zn = 10:1:1), from site to site", "method": "Plane-wave PAW DFT in our DFT code, at the one k-point (¼, ¼, ¼) and at the film's own fixed lattice. r²SCAN found the structures, with the middle of a smooth cutoff at 330 eV in the searches and then at 540 eV. HSE06, DD-PBE0 and HISS are single points at those structures, at 510 eV. DD-PBE0 has 1/ε∞ = 0.25 of exact exchange, by the film's calculated ε∞, and HISS is a double range-separated hybrid. An even number of electrons was relaxed without spin, and then tested for a lower magnetic state in r²SCAN, but in the hybrids only at saddles with a narrow gap. \"HSE06, relaxed\" is no single point, but has each structure converged again in HSE06. At each charge DFT relaxed starting structures about the site, and for a full shell that stayed there a learned potential proposed more. The lowest form at the site was taken, which needn't be the lowest in the cell. Where hops were searched, it then settled, step by step, into any lower minimum that it reaches with its electrons kept, either over less than 0.2 eV or, if that minimum is no hop away, by a way no higher than its lowest hop. Values are for the settled form unless they say otherwise. H was searched throughout one sphere, of radius 3.5 Å about an O, so its forms lie at different places. At +1 it's a hydroxyl. At −1 it was searched as H⁻ on metal, and separately as a hydroxyl beside two electrons that metals trap within 4.2 Å of the H, and a level takes the lower of those in each method unless it says otherwise. That second search mostly began by drawing two metals together as the O between them made way. It had no learned potential, hops or settling, so how fast its form arises is unknown, and charge 0 wasn't started from it. A formation energy has the Fermi level at the conduction edge, counts O from ½O₂ and H from ½H₂ at rest, and has Kumagai and Oba's correction for a charge's images. A level (q/q′) is the Fermi level at which those charges tie. Levels are counted from the same method's conduction edge in the perfect cell, with its atoms at rest, so a negative one is in the gap and a positive one in the band. That edge is at Γ, from a 2×2×2 mesh. Electrons that spread over more than a quarter of the atoms are the band's, and give no value. Atoms' shares and charges, lengths and harmonic wavenumbers are r²SCAN's. A free energy adds the ideal gas and three modes for each atom that comes or goes, and no other change in the film's vibrations or edges. To see whether the glass itself had relaxed, each full shell's form was undone, with any missing O put back in the best of up to 25 holes. A form one hop away wasn't, and may include such a gain. It's the end of one of the lowest few hops, and others may end lower. In, Ga and Zn count as bonded to O within 2.65, 2.35 and 2.5 Å, and to H within 2.45, 2.2 and 2.25. A bond to O is broken or made if it passes that by 0.15 Å on both sides. Coordinates are in Å from the O, the vacant site, the H or the middle of two H.", "film's_making": "The film is modelled by 7 cubic, periodic and stoichiometric cells of 177 atoms, with no surface and no hydrogen of their own. A learned potential cooled each from a melt, at 30 K/ps from 1,900 to 700 K, at no pressure. Most compositions were cooled more slowly, but those like this one then tend to crystallise. 1 more of this film's cells was dropped for beginning to crystallise. r²SCAN relaxed the cells to zero pressure, though a cube keeps a shear stress of about 1 GPa, and aged them: it put a vacancy (neutral, and +2) or a proton at each O, or a hydride beside each metal atom, relaxed, undid that and relaxed again, and kept any form that was over 0.04 eV lower with no O–O or metal–metal bond. A wider search can still find lower ones. A sputtered or ALD film isn't made so, and its structure may differ.", "known_errors": "At 34 sites r²SCAN's search was repeated with twice the effort and another seed. Of their 60 forms, 49 kept their energy within 0.05 eV. Seven came out lower, by up to 0.4 eV (about 30% of r²SCAN's gap), and four higher, by up to 0.75. Forms in five compositions were relaxed again in cells eight times as large, in r²SCAN at the lower cutoff and with no new search. Some bare vacancies then gave their electrons to the band, and fell by 0.4 to 1.5 eV (30% of r²SCAN's gap or more), so the small cell can hold forms that a film wouldn't. They were all three neutral ones whose filled level lay within 0.3 eV of the conduction edge, three of 13 from there to 0.7, and seven of nine at +1 within 0.6, but none of 13 deeper forms. With electrons kept at the defect, 39 levels moved by 0.05 eV (root mean square; 4% of that gap), and 81 formation energies by 0.06, but 20 others, in which more than five atoms move over 0.5 Å, by 0.18 (15%). At the same structures, 16 r²SCAN levels differed in VASP by 0.04 eV, and 40 formation energies by 0.07 (root mean squares; 3 and 5% of the gap). From each method's conduction edge, 29 levels lay on average 0.57 eV higher in r²SCAN than in the RPA with G₀W₀'s edge, and 0.40 higher in HSE06 (19 and 14% of G₀W₀'s gap). DD-PBE0's and HISS's differed from the RPA's by 2 and 5% of it (root mean squares), though their gaps are 17% wider. Those tests were made before the hydroxyl was searched at −1. With about twice the starts its energy stayed within 0.05 eV at 17 of 24 sites, fell at six, by up to 0.3 eV (about 25% of r²SCAN's gap), and rose at one, by 0.4. A site then also starts from the whole cell's other minima, which lowered about one in eight, by a median of 0.3 eV and up to 1.2. Others may be missed by as much. In cells eight times as large, 20 forms with two electrons trapped beside one H were relaxed again too. Five of the nine whose filled level lay over r²SCAN's conduction edge or within 0.3 eV of it gave them to the band, but none of 11 deeper ones. With their electrons kept, their levels moved by 0.05 eV (root mean square; 3% of r²SCAN's gap). With the hydroxyl, 13 r²SCAN levels differed in VASP by 0.02 eV (2% of the gap), and 11 lay on average 0.57 eV over the RPA's, HSE06's 0.36 over, DD-PBE0's 0.04 under and HISS's 0.06 over (19, 12, 1 and 2% of G₀W₀'s gap). The correction for images puts its whole charge at the H, which by a model of two point charges lowers its level by about 0.02 eV.", "lab_check": "We found no measured thermodynamic level or formation energy of this defect in an amorphous film, so those and their trends with composition are unchecked. r²SCAN and HSE06 make H a shallow donor in crystalline ZnO, In₂O₃ and β-Ga₂O₃, as H or muonium is observed to be, while DD-PBE0 and HISS put its (+1/−1) level 0.3 eV under β-Ga₂O₃'s conduction edge. In dense amorphous InGaZnO₄ each method makes the lowest H⁺ stabler than the lowest H⁻ up to the conduction edge, in all eight cells, and in HSE06 no neutral atom was stable at any of 58 sites, as measured carriers and muons imply. A hydroxyl beside two trapped electrons, which was searched after that check, is stabler than the cell's lowest H⁺ at the edge in one of them in DD-PBE0 and HISS, and in none in r²SCAN or HSE06. With no bar set, H⁻'s filled level there (at the 50 or so sites where it stood out from the valence band) was on average 27% shallower in HSE06 than a measured state that grows with H but may be OH's, and 3 to 6% deeper in HISS and DD-PBE0. Five of hydrogen's harmonic wavenumbers in crystalline ZnO and In₂O₃ were 5.3% from measured ones in r²SCAN (root mean square, with the stretches' anharmonicity taken out), which just misses our bar of 5%. HSE06's gap of amorphous InGaZnO₄ is 21% under measured ones, and DD-PBE0's and HISS's are 8 to 9% over.", "cell": {"atoms": "In60 Ga6 Zn6 O105", "side_Å": 13.24, "film's_density_g/cm³": 6.57}, "site": "cell 3, site 87, an O that was chosen at random, apart from its cell's others", "cell's_gap_eV": {"r²SCAN": 0.88, "HSE06": 1.93, "DD-PBE0": 2.62, "HISS": 2.84, "HSE06, relaxed": 2.02}, "calculated_static_permittivity_in_the_correction": 14.6, "charges": [{"charge": "+1", "starting_structures": "61, of which 18 went to another place or bonding", "hydrogen_is": "a hydroxyl", "hydrogen": [{"nearest_O_Å": 1.008, "next_O_Å": 1.6, "between_those_O_Å": 2.61, "nearest_O's_metals": "In at 2.13 Å (6 O), In at 2.25 Å (6 O), In at 2.34 Å (6 O)", "Bader_charge_e": 0.62}], "from_the_chosen_site_Å": 3.4, "film's_change": {"furthest_move": "O by 0.54 Å", "move_over_0.5_Å": "1 O", "bonds_broken": "1 In–O and 1 Zn–O", "bonds_made": "1 In–O"}, "atoms_within_3.5_Å_xyz": "H 0.00 0.00 0.00; O 0.04 -0.58 0.82; O -0.17 1.05 -1.20; Zn -1.27 1.79 0.34; In 1.15 -2.28 0.19; In 1.78 0.84 -1.81; O 2.55 -0.79 -0.49; O 0.17 2.41 1.41; In 0.73 0.50 2.68; O 0.36 -1.85 -2.17; O -2.66 0.54 1.02; In -2.02 -1.45 1.51; In -1.67 -1.71 -2.12; O -1.08 -0.51 3.23; O -2.92 -1.80 -0.42; O -0.67 -3.25 1.09", "H's_wavenumbers_cm⁻¹": [2838, 1210, 1032], "formation_energy_eV": {"r²SCAN": -1.27, "HSE06": -1.09, "DD-PBE0": -0.79, "HISS": -0.72, "HSE06, relaxed": -1.03}, "of_which_the_images'_correction_in_r²SCAN_eV": 0.09, "to_add_for_a_free_energy_eV": {"for its H, against 0.05 bar of H₂": {"100 °C": 0.43}}}, {"charge": "0", "searched_without": "any start from the hydroxyl beside trapped electrons, which with one electron may be a form too, and the lowest", "starting_structures": "2, of which 1 trapped their charge elsewhere in the film and 1 gave electrons to the conduction band", "no_form": "r²SCAN found none here, and the hybrids weren't tried."}, {"charge": "−1", "searched_as": "H⁻ on metal", "starting_structures": "45, of which 20 gave electrons to the conduction band and 3 went to another place or bonding", "hydrogen_is": "H on metal", "hydrogen": [{"nearest_O_Å": 2.748, "its_metals": "In at 1.82 Å (5 O), In at 2.15 Å (5 O)", "Bader_charge_e": -0.46}], "from_the_chosen_site_Å": 3.21, "film's_change": {"furthest_move": "O by 2.28 Å", "move_over_0.5_Å": "6 O", "bonds_broken": "4 In–O and 1 Zn–O", "bonds_made": "6 In–O and 1 Zn–O"}, "atoms_within_3.5_Å_xyz": "H 0.00 0.00 0.00; In -1.70 -0.21 -0.62; In 0.96 -0.64 1.81; O -0.17 2.73 0.22; O -1.26 -2.44 -0.34; O 2.46 0.71 1.09; O 1.73 -2.14 0.48; O -0.11 0.93 2.66; O -0.91 -0.66 -2.64; In 0.96 0.14 -2.73; In 1.75 2.36 -0.23; O 2.45 0.96 -1.59; In 0.64 -2.82 -1.25; O -2.97 -0.31 1.15; O -0.79 -1.81 2.57; O -0.12 2.10 -2.59; O -2.77 1.63 -1.12; In 3.32 -0.69 -0.30; O 2.16 -1.67 -2.14", "H's_wavenumbers_cm⁻¹": [1492, 722, 638], "highest_filled_Kohn–Sham_level_with_over_8%_on_H,_where_near_or_over_the_valence_edge_eV": {"HISS": -2.83}, "formation_energy_eV": {"r²SCAN": 1.43, "HSE06": 1.28, "DD-PBE0": 0.97, "HISS": 0.81, "HSE06, relaxed": 1.26}, "of_which_the_images'_correction_in_r²SCAN_eV": 0.05}, {"charge": "−1", "searched_as": "a hydroxyl beside two trapped electrons", "starting_structures": "94, of which 76 gave electrons to the conduction band, 4 trapped their charge elsewhere in the film and 1 went to another place or bonding", "hydrogen_is": "a hydroxyl", "hydrogen": [{"nearest_O_Å": 0.992, "next_O_Å": 1.69, "between_those_O_Å": 2.66, "nearest_O's_metals": "In at 2.12 Å (6 O), In at 2.12 Å (5 O)", "Bader_charge_e": 0.61}], "trapped_electrons": {"of_the_highest_filled_level": "In with 3 O has 20% (and gains 0.56 e)"}, "from_the_chosen_site_Å": 3.29, "film's_change": {"furthest_move": "In by 1.23 Å", "move_over_0.5_Å": "1 In and 1 O", "bonds_broken": "1 In–O"}, "atoms_within_3.5_Å_xyz": "H 0.00 0.00 0.00; O 0.93 -0.36 0.04; O -1.68 0.19 -0.10; In -1.69 -1.82 -0.75; In 2.16 0.92 -1.12; In 1.07 -1.88 1.51; In -1.64 1.57 1.45; O 0.19 2.53 1.26; O -0.43 -2.93 0.42; O -1.80 -0.74 -2.63; O 1.20 0.55 -3.04; In -2.63 1.06 -1.87; O -1.30 2.70 -1.76; O 1.51 -0.50 3.10; O 2.95 1.75 0.71", "H's_wavenumbers_cm⁻¹": [3142, 1165, 825], "trapped_electrons'_Kohn–Sham_level_eV": {"r²SCAN": 0.47, "HSE06": 0.25, "DD-PBE0": -0.31, "HISS": 0.11, "HSE06, relaxed": 0.08}, "formation_energy_eV": {"r²SCAN": 1.02, "HSE06": 0.96, "DD-PBE0": 0.72, "HISS": 0.95, "HSE06, relaxed": 0.89}, "of_which_the_images'_correction_in_r²SCAN_eV": 0.07, "to_add_for_a_free_energy_eV": {"for its H, against 0.05 bar of H₂": {"100 °C": 0.44}}, "relaxed_at_+1,_in_r²SCAN_at_the_lower_cutoff": {"over_the_form_given_at_+1_eV": 0.23, "film's_furthest_atom_from_its_first_place_Å": 0.6}}], "level_(+1/−1)_from_the_conduction_edge_eV": {"r²SCAN": 1.15, "HSE06": 1.02, "DD-PBE0": 0.75, "HISS": 0.77, "HSE06, relaxed": 0.96}, "that_level_with_each_form_at_−1_eV": {"searched as H⁻ on metal": {"r²SCAN": 1.35, "HSE06": 1.18, "DD-PBE0": 0.88, "HISS": 0.77, "HSE06, relaxed": 1.14}, "searched as a hydroxyl beside two trapped electrons": {"r²SCAN": 1.15, "HSE06": 1.02, "DD-PBE0": 0.75, "HISS": 0.84, "HSE06, relaxed": 0.96}}, "stable_charge_at_the_conduction_edge,_before_any_hop": {"r²SCAN": "+1", "HSE06": "+1", "DD-PBE0": "+1", "HISS": "+1", "HSE06, relaxed": "+1"}, "those_methods_agree_on_it": true, "notes": ["In the second form at −1, in r²SCAN, HSE06, HISS and relaxed HSE06, the highest filled level lies over the conduction edge or within 0.3 eV of it, so in a larger cell the band may take its electrons."], "note_on_the_runs": "A run of rough relaxations has up to four, with the time of all and the steps of the longest.", "run_times": ["rough r²SCAN relaxations of a search, in our DFT code, 34 runs (177 to 178 atoms): 65 to 615 s each on 8 vCPUs (AMD EPYC, Intel Xeon).", "relaxations with a learned potential, and not DFT, 2 runs (178 atoms): 7 to 8 s each on one shared H100.", "r²SCAN relaxation and single point, in our DFT code, 6 runs (177 to 178 atoms): 177 to 994 s each on 8 vCPUs (AMD EPYC, Intel Xeon).", "single points in HSE06, DD-PBE0, HISS, with the search for lower states, in our DFT code, 3 runs (177 to 178 atoms): 40 to 47 s each on one H200.", "HSE06 relaxation and single point, in our DFT code, 3 runs (177 to 178 atoms): 21 to 26 s each on one H200.", "r²SCAN force constants by finite differences, in our DFT code, 3 runs (178 atoms): 199 to 455 s each on 8 vCPUs (AMD EPYC).", "the molecule H₂ in each method, in our DFT code (2 atoms): 65 s on one H200.", "rough r²SCAN relaxations of a search, in our DFT code, 26 runs (177 to 178 atoms): 222 to 3,132 s each on 4 vCPUs (AMD EPYC, Intel Xeon).", "single points in HSE06, DD-PBE0, HISS, with the search for lower states, in our DFT code (178 atoms): 48 s on one H100.", "HSE06 relaxation and single point, in our DFT code (178 atoms): 27 s on one H100.", "single points in r²SCAN, HSE06, DD-PBE0, HISS, with the search for lower states, in our DFT code (177 atoms): 129 s on one H200.", "single points in HSE06, with the search for lower states, in our DFT code (177 atoms): 39 s on one H200."]}